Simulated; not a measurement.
{"material": "amorphous Zn₅₈Sn₂₄Mg₁₈ oxide", "nominal_atomic_percent": {"Mg": 8.04, "O": 55.36, "Sn": 10.71, "Zn": 25.89}, "how_its_cells_were_made": "The learned potential PET-MAD-S 1.6 cooled 6 melts of about 100 atoms (starting temperature 3200 to 3700 K) at 71 to 81 K/ps, with its pressure corrected to DFT's, to 45% of their starting temperature, and then to 300 K in a few ps. VASP, in r²SCAN+rVV10 without spin, then relaxed each glass's atoms and volume at 0 K. Springs kept the hot anions from pairing. So fast a quench leaves more disorder than a real glass has, and the composition may really crystallise or unmix.", "cell": "Number 4 of 6. One cell's values scatter about the glass's.", "atoms_in_the_cell": {"Mg": 8, "O": 56, "Sn": 11, "Zn": 26}, "structure": {"method": "A learned potential's quench, last relaxed in r²SCAN+rVV10 by our DFT code.", "cubic_cell_side_angstrom": 10.629, "positions_angstrom": {"Mg": [[5.0, 9.64, 0.95], [9.96, 4.59, 2.21], [3.26, 6.77, 1.96], [0.89, 7.11, 4.13], [1.21, 6.32, 7.15], [9.14, 6.65, 9.57], [8.96, 7.97, 3.06], [9.18, 1.17, 8.87]], "O": [[9.62, 5.36, 0.36], [10.18, 8.35, 9.77], [8.59, 3.81, 6.33], [4.13, 10.27, 2.59], [0.25, 5.76, 5.62], [6.22, 2.28, 1.8], [9.15, 0.76, 0.27], [0.89, 0.83, 1.77], [2.71, 5.02, 6.53], [9.82, 3.65, 4.02], [5.11, 8.69, 8.4], [4.67, 7.72, 0.67], [7.28, 6.03, 5.09], [0.55, 0.5, 8.95], [7.07, 7.97, 2.98], [2.19, 5.58, 3.57], [4.67, 0.31, 10.08], [0.52, 2.4, 6.32], [8.8, 0.75, 6.52], [2.32, 7.55, 8.15], [9.82, 8.96, 1.65], [4.02, 4.98, 1.5], [8.05, 2.97, 9.05], [5.01, 3.21, 9.48], [5.04, 6.85, 6.21], [3.6, 2.21, 1.88], [10.59, 3.01, 9.56], [9.69, 6.21, 3.26], [5.76, 0.94, 7.5], [2.22, 2.72, 4.19], [2.46, 7.79, 5.42], [5.59, 3.96, 6.94], [7.0, 10.23, 1.23], [10.24, 8.76, 4.28], [4.46, 7.35, 3.55], [4.7, 4.23, 3.98], [10.57, 5.58, 8.5], [7.72, 6.61, 8.08], [6.24, 1.51, 4.59], [1.07, 3.86, 1.46], [3.08, 2.23, 7.37], [6.69, 5.12, 0.98], [1.97, 10.58, 4.42], [4.6, 5.9, 8.94], [4.78, 9.41, 5.33], [10.28, 8.6, 7.11], [1.86, 6.48, 0.34], [1.91, 8.19, 2.61], [2.12, 9.19, 10.23], [2.36, 3.96, 9.3], [2.65, 10.09, 7.34], [7.56, 7.66, 10.53], [9.08, 0.88, 3.6], [7.45, 8.98, 5.83], [8.04, 9.98, 8.85], [8.88, 3.04, 1.56]], "Sn": [[7.98, 1.28, 1.91], [9.4, 2.16, 5.27], [2.79, 3.91, 2.65], [0.87, 4.87, 10.24], [6.14, 7.8, 4.71], [3.22, 9.02, 3.93], [3.78, 8.39, 6.91], [1.02, 9.19, 8.45], [9.1, 5.3, 4.96], [8.6, 9.39, 0.11], [3.81, 4.16, 7.98]], "Zn": [[8.08, 4.04, 0.09], [2.17, 1.25, 5.84], [1.36, 4.05, 5.36], [3.89, 0.7, 8.28], [1.42, 0.2, 0.12], [6.56, 0.12, 5.92], [6.15, 10.27, 8.92], [0.84, 8.1, 0.85], [5.03, 4.9, 10.53], [3.7, 5.88, 4.91], [9.51, 9.73, 5.69], [2.41, 1.09, 2.92], [8.32, 8.43, 7.56], [10.55, 2.26, 0.8], [6.13, 7.24, 9.18], [6.42, 2.61, 8.2], [5.12, 1.2, 3.09], [5.78, 4.22, 2.42], [0.07, 10.18, 3.06], [3.32, 7.4, 9.87], [6.41, 7.06, 1.43], [5.49, 3.08, 5.26], [1.31, 2.33, 8.32], [9.43, 4.05, 8.1], [6.53, 5.65, 6.89], [4.75, 2.02, 0.34]]}}, "density": {"method": "The volume that VASP's r²SCAN+rVV10 gave after the learned potential's quench.", "known_error": "It was 4% from the measured density (root mean square) in 45 oxide glasses and dense films.", "g_per_cm3": 5.66}, "thermal_conductivity": {"method": "Calculated by the harmonic theory of Allen and Feldman, in r²SCAN+rVV10 without spin, by our plane-wave PAW DFT code. That relaxed the cell's atoms again at its volume, to 0.003 eV/Å, and found its force constants by perturbation theory, at 500 eV and Γ. They were interpolated to 4×4×4 wavevectors, with the long-ranged forces of the Born charges. A mode's diffusivity sums its couplings to the others by the heat flux, and we gave that sum's delta function a Gaussian's standard deviation of 1.1 meV, which is four spacings of the lower half of the modes. The modes have Bose–Einstein statistics, and the structure is frozen at every temperature. Anharmonicity, the long free paths of sound waves, any electrons' heat and a film's interfaces are left out.", "known_error": "It usually reads low, and it failed its check on films. For about 55 bulk oxide glasses at room temperature, it gave a median 0.8 of the measured value, and 0.65 to 1.1 for eight in ten. About a quarter of those were measured as diffusivities, which we multiplied by our own heat capacities. For 19 oxide and nitride films the median was 0.8 too, but that range was 0.5 to 1.6, and it predicted the changes between one laboratory's films no better than assuming none. In–Zn and In–Ga–Zn oxides read 0.45 to 0.75, and no oxide of Hf or Zr could be checked. Other temperatures are nearly unchecked, and the cold values can be much lower still, as Si₃N₄'s was at 100 K.", "cautions": ["Some of these results are doubtful; see the notes after them."], "at_300_k_w_per_m_k": 0.842, "along_x_y_and_z_at_300_k_w_per_m_k": [0.797, 0.855, 0.876], "by_temperature_w_per_m_k": {"100 K": 0.464, "150 K": 0.615, "200 K": 0.72, "250 K": 0.792, "300 K": 0.842, "400 K": 0.903, "500 K": 0.935, "600 K": 0.954}, "notes_on_the_results": {"cautions": ["In this cell, the Bragg reflections are near or over our limit for a glass, so there may be some crystalline order."]}}, "dielectric_response": {"method": "Perturbation theory in r²SCAN+rVV10 by our DFT code, on a shifted 2×2×2 mesh, with the ions' part from the harmonic modes at Γ. One soft mode can dominate that part in a cell.", "known_error": "These weren't themselves checked against measurements. In 356 oxide cells both constants were a median 2% above those of a method in VASP, whose static constant erred by about 25% against measured oxides. That one was 1.6 to 1.8 times too high for five of nine films with much La or Zr, and only 0.4 to 0.6 of the four highest measured constants, those of Nb₂O₅, SrTa₂O₆, LaLuO₃ and a bismuth borate.", "electronic_dielectric_constant": 4.03, "static_dielectric_constant": 16.1, "mean_born_charges_e": {"Mg": 2.12, "O": -2.04, "Sn": 3.87, "Zn": 2.11}}, "run_times": ["r²SCAN+rVV10 relaxation, perturbation theory with a field and Allen–Feldman sums in our DFT code (101 atoms): 604 s on 16 vCPUs (AMD EPYC)."]}